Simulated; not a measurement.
{"formula": "LaCoAl3", "space_group": "Pnma", "property": "orbital make-up of the electronic states", "method": {"name": "r²SCAN, with Löwdin's projections of the states", "program": "our DFT code", "known_error": "In our tests on 61 crystals, our DFT code and VASP agreed within 0.05 eV on a centre and 1 point on a share nine times in ten, but another choice of orbitals often changes a share by 10 to 60% of itself, and typically moves a centre by 0.1 eV, or by 0.3 for an early metal's d and 0.7 for a metal's p."}, "notes": ["Our DFT code projects the states on free atoms' orbitals, made orthogonal by Löwdin's method, and our own script averages over energy, so counts and shares are approximate.", "A shell's centre is the mean energy of the middle 80% of its filled states, over all its element's atoms, and its marks are the means around their 10% and 90% points. Its count includes its share of the bonds, so a formally empty shell has one too.", "Energies are from the Fermi level, and states are counted down to −12 eV, or −17 for La 5d and Al 3p. A shell may have gaps between its marks, so its centre is a mean and needn't be a level. Weight in a distant band can pull a mark far out, and the centre too.", "Densities of states are of both spins, and are converged to about 5%, except beside narrow peaks and in dips. Those at the Fermi level are averaged over about 0.1 eV, so beside a steep edge they take in its tail.", "The rest of the states lies in shells that aren't named, such as most elements' outer s, or in no orbital, as between the atoms. Most metals' empty p shells aren't projected on, so their neighbours' counts and shares take in part of that weight.", "The d shell of La is wide enough to take in part of the neighbours' states, so its weight in the filled states and at the Fermi level can be too high.", "The f shell of La is empty in the free atom, so its count is mixed in from other states, and its weight in the filled states and at the Fermi level depends much on the projection.", "The remaining notes are on the crystal's structure and ground state.", "r²SCAN puts the magnetic metals Cr, Fe and Co too low in energy beside many of their compounds, so one that has been made can seem unstable, most of all where that element is among its competing phases.", "r²SCAN can give a metal moments that are too large, or that the real one lacks, and can choose the wrong order."], "structure": {"cell": {"a": 8.24, "b": 4.1, "c": 10.99}, "sites": [["La", "4c", 0.1797, 0.25, 0.0064], ["Co", "4c", 0.116, 0.25, 0.3584], ["Al", "4c", 0.0489, 0.25, 0.58], ["Al", "4c", 0.3553, 0.25, 0.7297], ["Al", "4c", 0.3841, 0.25, 0.2674]], "relaxed_in": "r²SCAN", "starting_structure": "a calculated one from the Alexandria database"}, "values": {"filled_shells": {"La 5d": {"electrons_per_atom": 2.4, "centre_eV": -2.14, "lower_mark_eV": -5.7, "upper_mark_eV": -0.4}, "La 4f": {"electrons_per_atom": 0.2, "centre_eV": -1.34, "lower_mark_eV": -3.9, "upper_mark_eV": -0.2}, "Co 3d": {"electrons_per_atom": 8.0, "centre_eV": -1.78, "lower_mark_eV": -3.1, "upper_mark_eV": -0.7}, "Al 3p": {"electrons_per_atom": 2.1, "centre_eV": -3.09, "lower_mark_eV": -7.2, "upper_mark_eV": -0.7}}, "states_at_the_fermi_level_per_eV_per_atom": 0.56, "mean_states_per_eV_per_atom_in_ranges_from_the_fermi_level": {"−1.5 to 0 eV": 0.83, "−0.3 to 0 eV": 0.54, "0 to 0.3 eV": 0.63, "0 to 1.5 eV": 0.46}, "shares_at_the_fermi_level_percent": {"Al 3p": 31, "Co 3d": 30, "La 5d": 26, "La 4f": 3, "the rest": 9}, "states_at_the_fermi_level_per_eV_per_atom_of_its_element": {"La 5d": 0.71, "La 4f": 0.094, "Co 3d": 0.84, "Al 3p": 0.29}}, "ground_state": {"method": "r²SCAN", "program": "our DFT code", "energy_above_hull_meV_per_atom": 81, "magnetic_order": "antiferromagnetic"}, "notes_on_the_results": {"notes": ["Within 1.5 eV of the Fermi level the density of states, per eV and atom and averaged over about 0.1 eV, is highest (1.17) at −1.40 eV. It stays above half of that from −2.88 to −0.23 eV, which reaches beyond those 1.5 eV. Within 1.5 eV of the Fermi level it is lowest (0.32) at +1.10 eV."]}, "run_times": {"this_property": ["Our DFT code, r²SCAN single point with density of states (40 atoms, 100 k-points, 384-point k-mesh for the density of states, spin-polarised): 4.9 min on 16 vCPUs (AMD EPYC)."]}}